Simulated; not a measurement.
{"formula": "CrAsS3", "space_group": "Pnma", "property": "band gap and magnetic moments under pressure", "method": {"name": "r²SCAN+rVV10, from cells of slightly less and more volume with the shape and atoms relaxed, at 0 K", "program": "dft", "known_error": "In our tests of r²SCAN on nine mostly stiff crystals without moments, the gap's dE/d ln V was on average 1.0 eV from the measured one and its dE/dP 7 meV per GPa, though a soft crystal's error per GPa can be many times that, and those tests say nothing of a magnet's slopes."}, "notes": ["Its molecules, chains or layers are only weakly bound to one another, so the modulus, and any slope per GPa, is rough.", "The remaining notes are on the crystal's structure and ground state.", "Without a U, the gap in r²SCAN+rVV10 of a compound with moments on an open d shell can be several times too narrow.", "r²SCAN+rVV10 can choose the wrong magnetic order, or give one to a crystal that really has none."], "caution": "The crystal's structure or ground state is in some doubt; see the notes after the results.", "values": {"gap_slope_with_pressure_meV_per_GPa": 50.7, "gap_slope_with_log_volume_eV": -1.63, "least_direct_gap_slope_with_log_volume_eV": -1.46, "log_moment_slope_with_log_volume": 0.11, "hydrostatic_bulk_modulus_GPa": 32.2}, "structure": {"cell": {"a": 8.727, "b": 3.484, "c": 12.791}, "sites": [["Cr", "4c", 0.1461, 0.25, 0.0436], ["As", "4c", 0.05, 0.25, 0.6484], ["S", "4c", 0.006, 0.25, 0.887], ["S", "4c", 0.1729, 0.25, 0.4882], ["S", "4c", 0.2898, 0.25, 0.2061]], "relaxed_in": "r²SCAN+rVV10", "starting_structure": "a calculated one from the Alexandria database"}, "ground_state": {"method": "r²SCAN+rVV10", "program": "dft", "energy_above_hull_meV_per_atom": 2, "band_gap_eV": 1.05, "magnetic_order": "antiferromagnetic", "kind_of_order_is_decided_in_this_method": false}, "notes_on_the_results": {"notes": ["With 2% less and more volume (steps of 0.02 in ln V), and the shape and atoms relaxed, in the same magnetic order, the pressure changes by +0.70 and −0.59 GPa, which is a bulk modulus of 32.2 GPa. Each 1% of volume changes a by 0.33%, b by 0.05% and c by 0.62%.", "The r²SCAN+rVV10 gap changes by +32 meV when squeezed and by −34 meV when stretched, so dE/d ln V is −1.63 eV and dE/dP is 50.7 meV per GPa.", "The least direct gap changes by +28 meV when squeezed and by −30 meV when stretched, so its dE/d ln V is −1.46 eV and its dE/dP is 45.4 meV per GPa.", "The integral of the spin density's size, which is 0.66 μB per atom, changes by −0.22% when squeezed and by +0.21% when stretched, so d ln m/d ln V is 0.11.", "The remaining notes are on the crystal's structure and ground state.", "Against the structure on which the magnetic orders were first compared, the lowest one's relaxation strains the crystal by up to 2.1% and shifts atoms by up to 0.07 Å."]}, "run_times": {"this_property": ["r²SCAN+rVV10 relaxation in a fixed cell, 8 runs (20 atoms, 96 k-points, spin-polarised): from 21 s (2 steps) to 2.4 min (6 steps) on 16 vCPUs, summing to 8.9 min.", "r²SCAN+rVV10 single point with band energies, 3 runs (20 atoms, 96 k-points, spin-polarised): from 20 s to 22 s (both of those: bands at 34 k-points) on 16 vCPUs (AMD EPYC), summing to 63 s.", "Together these used 2.7 vCPU-hours."]}}